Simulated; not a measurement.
{"material": "amorphous Mg₀.₆Si₀.₄O₁.₀₂N₀.₂₅ on GaN", "family": "amorphous insulators on GaN and silicon carbide", "design": {"channel": "GaN", "host": "Mg", "guest": "Si", "share": 0.4, "nitrogen": 0.2}, "what": "one periodic stack of amorphous Mg₀.₆Si₀.₄O₁.₀₂N₀.₂₅ and GaN(0001), with two interfaces", "formula": "Ga120Mg36H18N138O66Si24", "method": "Quenched from the melt with the learned potential PET-MAD, and partly relaxed in r²SCAN with the channel's inner planes held. The barriers use this stack's line-up, HSE06 edges for the channel, and dielectric-dependent PBE0 edges for the vibrating glass. The channel is two mirrored halves, whose backs are capped with hydrogen and face each other across a gap.", "check_against_measurements": {"summary": "Barriers for holes were compared with 18 photoemission values from three groups, mostly of simple oxides on GaN. A change of insulator within one group's values was 0.63 eV off, against 1.03 eV for predicting no change, but among the metal oxides alone it was hardly better than predicting no change. Barriers for electrons failed the same check (1.6 eV off, no better than no change), and oxynitrides, the interface's own dipole and the other properties are unchecked.", "properties": {"barrier for holes": {"bar": "missed, with an error in a change of 0.63 eV, where 0.5 was allowed and predicting no change gives 1.03", "least_change_taken_as_resolved": "0.65 eV"}}, "failed": {"barrier for electrons": "an error in a change of 1.63 eV, against a bar of 0.50 and 1.60 for predicting no change"}}, "known_limit": "Against 12 measured cases on GaN and SiC, ten of this method's conduction edges were within about 0.8 eV, as often high as low. MgO's was about 3 eV too low, and that of an oxide of Al and Ti 1.5 eV too high. So a change in the barrier for electrons between insulators was no better than predicting none.", "caveats": ["By our own rule, a cell is partly crystallised if its cations' strongest Bragg peak is over half a perfect crystal's. Glassy ones have 0.15 to 0.4 of it, and some lie between.", "The hybrid's gaps of these glasses can miss those of real films by about 2 eV either way. Silica's is 9.9 eV against a measured 8.9 (Afanas'ev and Stesmans, 2000), and MgO's barriers on GaN are 2.3 eV for holes and 0.1 for electrons, against a measured 1.2 and 2.8 (Supardan and colleagues, 2019)."], "why_null": "On GaN, this method put the conduction edge about 3 eV too low for MgO, and 1.5 eV too high for an oxide of Al and Ti, so it gives no barrier for electrons for insulators like those.", "against_photoemission": "This very pair wasn't compared. In the check's MgO on GaN, the insulator's conduction edge over the channel's valence edge is 2.91 eV below one group's measured value, and the barrier for holes is 1.12 eV above one group's measured value. Nitrogen moves the valence edge, and this design may miss by another amount.", "quench_ps": 13.8, "partly_crystallised": false, "strongest_bragg_peak_of_the_cations": 0.153, "barriers_ev": {"electrons": null, "holes": 0.634}, "r2scan_gap_at_one_k_point_ev": 1.533, "largest_force_left_ev_angstrom": 0.09, "structure_from_learned_potential": {"lattice_angstrom": [[9.567, 5.524, 0.0], [-9.567, 5.524, 0.0], [0.0, 0.0, 47.7]], "sites_fractional": [["Ga", 0.9928, 0.4924, 0.5897], ["Ga", 0.1614, 0.8257, 0.5888], ["Ga", 0.9897, 0.9963, 0.5871], ["Ga", 0.1595, 0.3257, 0.5856], ["Ga", 0.3195, 0.6534, 0.5911], ["Ga", 0.3242, 0.1608, 0.5866], ["Ga", 0.4987, 0.5005, 0.5899], ["Ga", 0.6556, 0.8354, 0.5882], ["Ga", 0.4859, 0.9949, 0.5852], ["Ga", 0.6623, 0.3371, 0.588], ["Ga", 0.8293, 0.667, 0.5864], ["Ga", 0.8204, 0.1645, 0.5886], ["N", 0.1578, 0.6579, 0.5752], ["N", 0.3218, 0.995, 0.5728], ["N", 0.1584, 0.16, 0.5738], ["N", 0.3309, 0.4943, 0.5751], ["N", 0.4853, 0.8237, 0.575], ["N", 0.4932, 0.3321, 0.5757], ["N", 0.6612, 0.6696, 0.5754], ["N", 0.823, 0.9998, 0.5749], ["N", 0.6574, 0.1673, 0.5746], ["N", 0.8318, 0.4999, 0.5746], ["N", 0.9963, 0.8318, 0.5747], ["N", 0.9897, 0.326, 0.5747], ["Ga", 0.1659, 0.6655, 0.5343], ["Ga", 0.3315, 0.9991, 0.5328], ["Ga", 0.1658, 0.1658, 0.5331], ["Ga", 0.334, 0.5004, 0.5341], ["Ga", 0.4975, 0.831, 0.5339], ["Ga", 0.4993, 0.3337, 0.534], ["Ga", 0.6656, 0.6671, 0.5339], ["Ga", 0.832, 0.0003, 0.5337], ["Ga", 0.666, 0.1673, 0.5336], ["Ga", 0.8343, 0.5001, 0.5337], ["Ga", 0.0006, 0.8334, 0.5338], ["Ga", 0.9981, 0.3327, 0.5337], ["N", 0.0, 0.5, 0.5203], ["N", 0.1667, 0.8333, 0.5203], ["N", 0.0, 0.0, 0.5203], ["N", 0.1667, 0.3333, 0.5203], ["N", 0.3333, 0.6667, 0.5203], ["N", 0.3333, 0.1667, 0.5203], ["N", 0.5, 0.5, 0.5203], ["N", 0.6667, 0.8333, 0.5203], ["N", 0.5, 0.0, 0.5203], ["N", 0.6667, 0.3333, 0.5203], ["N", 0.8333, 0.6667, 0.5203], ["N", 0.8333, 0.1667, 0.5203], ["Ga", 0.0, 0.5, 0.4793], ["Ga", 0.1667, 0.8333, 0.4793], ["Ga", 0.0, 0.0, 0.4793], ["Ga", 0.1667, 0.3333, 0.4793], ["Ga", 0.3333, 0.6667, 0.4793], ["Ga", 0.3333, 0.1667, 0.4793], ["Ga", 0.5, 0.5, 0.4793], ["Ga", 0.6667, 0.8333, 0.4793], ["Ga", 0.5, 0.0, 0.4793], ["Ga", 0.6667, 0.3333, 0.4793], ["Ga", 0.8333, 0.6667, 0.4793], ["Ga", 0.8333, 0.1667, 0.4793], ["N", 0.1667, 0.6667, 0.4659], ["N", 0.3333, 1.0, 0.4659], ["N", 0.1667, 0.1667, 0.4659], ["N", 0.3333, 0.5, 0.4659], ["N", 0.5, 0.8333, 0.4659], ["N", 0.5, 0.3333, 0.4659], ["N", 0.6667, 0.6667, 0.4659], ["N", 0.8333, 1.0, 0.4659], ["N", 0.6667, 0.1667, 0.4659], ["N", 0.8333, 0.5, 0.4659], ["N", 0.0, 0.8333, 0.4659], ["N", 1.0, 0.3333, 0.4659], ["Ga", 0.1667, 0.6667, 0.4249], ["Ga", 0.3333, 1.0, 0.4249], ["Ga", 0.1667, 0.1667, 0.4249], ["Ga", 0.3333, 0.5, 0.4249], ["Ga", 0.5, 0.8333, 0.4249], ["Ga", 0.5, 0.3333, 0.4249], ["Ga", 0.6667, 0.6667, 0.4249], ["Ga", 0.8333, 1.0, 0.4249], ["Ga", 0.6667, 0.1667, 0.4249], ["Ga", 0.8333, 0.5, 0.4249], ["Ga", 0.0, 0.8333, 0.4249], ["Ga", 1.0, 0.3333, 0.4249], ["N", 0.0, 0.5, 0.4114], ["N", 0.1667, 0.8333, 0.4114], ["N", 0.0, 0.0, 0.4114], ["N", 0.1667, 0.3333, 0.4114], ["N", 0.3333, 0.6667, 0.4114], ["N", 0.3333, 0.1667, 0.4114], ["N", 0.5, 0.5, 0.4114], ["N", 0.6667, 0.8333, 0.4114], ["N", 0.5, 0.0, 0.4114], ["N", 0.6667, 0.3333, 0.4114], ["N", 0.8333, 0.6667, 0.4114], ["N", 0.8333, 0.1667, 0.4114], ["Ga", 0.0, 0.5, 0.3704], ["Ga", 0.1667, 0.8333, 0.3704], ["Ga", 0.0, 0.0, 0.3704], ["Ga", 0.1667, 0.3333, 0.3704], ["Ga", 0.3333, 0.6667, 0.3704], ["Ga", 0.3333, 0.1667, 0.3704], ["Ga", 0.5, 0.5, 0.3704], ["Ga", 0.6667, 0.8333, 0.3704], ["Ga", 0.5, 0.0, 0.3704], ["Ga", 0.6667, 0.3333, 0.3704], ["Ga", 0.8333, 0.6667, 0.3704], ["Ga", 0.8333, 0.1667, 0.3704], ["N", 0.1667, 0.6667, 0.357], ["N", 0.3333, 1.0, 0.357], ["N", 0.1667, 0.1667, 0.357], ["N", 0.3333, 0.5, 0.357], ["N", 0.5, 0.8333, 0.357], ["N", 0.5, 0.3333, 0.357], ["N", 0.6667, 0.6667, 0.357], ["N", 0.8333, 1.0, 0.357], ["N", 0.6667, 0.1667, 0.357], ["N", 0.8333, 0.5, 0.357], ["N", 0.0, 0.8333, 0.357], ["N", 1.0, 0.3333, 0.357], ["H", 0.3333, 1.0, 0.3356], ["H", 0.1667, 0.1667, 0.3356], ["H", 0.3333, 0.5, 0.3356], ["H", 0.5, 0.8333, 0.3356], ["H", 0.6667, 0.6667, 0.3356], ["H", 0.6667, 0.1667, 0.3356], ["H", 0.8333, 0.5, 0.3356], ["H", 0.0, 0.8333, 0.3356], ["H", 1.0, 0.3333, 0.3356], ["Ga", 0.0048, 0.5029, 0.9991], ["Ga", 0.1744, 0.8393, 0.0005], ["Ga", 0.0019, 0.0019, 1.0], ["Ga", 0.1771, 0.3427, 0.0021], ["Ga", 0.338, 0.6729, 0.0005], ["Ga", 0.3376, 0.1693, 0.9988], ["Ga", 0.5032, 0.5048, 0.0024], ["Ga", 0.6719, 0.8387, 0.9997], ["Ga", 0.5138, 0.0052, 0.9991], ["Ga", 0.6693, 0.3366, 1.0], ["Ga", 0.8389, 0.6704, 0.0003], ["Ga", 0.8399, 0.175, 0.0025], ["N", 0.1689, 0.6693, 0.0137], ["N", 0.3445, 0.0071, 0.0129], ["N", 0.1696, 0.1687, 0.0121], ["N", 0.3395, 0.5072, 0.0155], ["N", 0.5075, 0.8376, 0.0136], ["N", 0.5011, 0.3358, 0.0135], ["N", 0.6723, 0.6722, 0.013], ["N", 0.8373, 0.0035, 0.0134], ["N", 0.6714, 0.1725, 0.0143], ["N", 0.8383, 0.5043, 0.0128], ["N", 0.0049, 0.8379, 0.0134], ["N", 0.0095, 0.341, 0.0144], ["Ga", 0.1666, 0.6665, 0.0544], ["Ga", 0.3354, 0.0012, 0.0539], ["Ga", 0.1673, 0.1667, 0.0542], ["Ga", 0.3341, 0.5013, 0.0555], ["Ga", 0.5009, 0.834, 0.0545], ["Ga", 0.5, 0.3329, 0.0544], ["Ga", 0.6677, 0.6679, 0.0545], ["Ga", 0.8337, 0.0, 0.0546], ["Ga", 0.6664, 0.167, 0.0547], ["Ga", 0.8343, 0.5004, 0.0541], ["Ga", 0.001, 0.8338, 0.0544], ["Ga", 0.0015, 0.3351, 0.0549], ["N", 0.0, 0.5, 0.0679], ["N", 0.1667, 0.8333, 0.0679], ["N", 0.0, 0.0, 0.0679], ["N", 0.1667, 0.3333, 0.0679], ["N", 0.3333, 0.6667, 0.0679], ["N", 0.3333, 0.1667, 0.0679], ["N", 0.5, 0.5, 0.0679], ["N", 0.6667, 0.8333, 0.0679], ["N", 0.5, 0.0, 0.0679], ["N", 0.6667, 0.3333, 0.0679], ["N", 0.8333, 0.6667, 0.0679], ["N", 0.8333, 0.1667, 0.0679], ["Ga", 0.0, 0.5, 0.1089], ["Ga", 0.1667, 0.8333, 0.1089], ["Ga", 0.0, 0.0, 0.1089], ["Ga", 0.1667, 0.3333, 0.1089], ["Ga", 0.3333, 0.6667, 0.1089], ["Ga", 0.3333, 0.1667, 0.1089], ["Ga", 0.5, 0.5, 0.1089], ["Ga", 0.6667, 0.8333, 0.1089], ["Ga", 0.5, 0.0, 0.1089], ["Ga", 0.6667, 0.3333, 0.1089], ["Ga", 0.8333, 0.6667, 0.1089], ["Ga", 0.8333, 0.1667, 0.1089], ["N", 0.1667, 0.6667, 0.1223], ["N", 0.3333, 1.0, 0.1223], ["N", 0.1667, 0.1667, 0.1223], ["N", 0.3333, 0.5, 0.1223], ["N", 0.5, 0.8333, 0.1223], ["N", 0.5, 0.3333, 0.1223], ["N", 0.6667, 0.6667, 0.1223], ["N", 0.8333, 1.0, 0.1223], ["N", 0.6667, 0.1667, 0.1223], ["N", 0.8333, 0.5, 0.1223], ["N", 0.0, 0.8333, 0.1223], ["N", 1.0, 0.3333, 0.1223], ["Ga", 0.1667, 0.6667, 0.1633], ["Ga", 0.3333, 1.0, 0.1633], ["Ga", 0.1667, 0.1667, 0.1633], ["Ga", 0.3333, 0.5, 0.1633], ["Ga", 0.5, 0.8333, 0.1633], ["Ga", 0.5, 0.3333, 0.1633], ["Ga", 0.6667, 0.6667, 0.1633], ["Ga", 0.8333, 1.0, 0.1633], ["Ga", 0.6667, 0.1667, 0.1633], ["Ga", 0.8333, 0.5, 0.1633], ["Ga", 0.0, 0.8333, 0.1633], ["Ga", 1.0, 0.3333, 0.1633], ["N", 0.0, 0.5, 0.1768], ["N", 0.1667, 0.8333, 0.1768], ["N", 0.0, 0.0, 0.1768], ["N", 0.1667, 0.3333, 0.1768], ["N", 0.3333, 0.6667, 0.1768], ["N", 0.3333, 0.1667, 0.1768], ["N", 0.5, 0.5, 0.1768], ["N", 0.6667, 0.8333, 0.1768], ["N", 0.5, 0.0, 0.1768], ["N", 0.6667, 0.3333, 0.1768], ["N", 0.8333, 0.6667, 0.1768], ["N", 0.8333, 0.1667, 0.1768], ["Ga", 0.0, 0.5, 0.2178], ["Ga", 0.1667, 0.8333, 0.2178], ["Ga", 0.0, 0.0, 0.2178], ["Ga", 0.1667, 0.3333, 0.2178], ["Ga", 0.3333, 0.6667, 0.2178], ["Ga", 0.3333, 0.1667, 0.2178], ["Ga", 0.5, 0.5, 0.2178], ["Ga", 0.6667, 0.8333, 0.2178], ["Ga", 0.5, 0.0, 0.2178], ["Ga", 0.6667, 0.3333, 0.2178], ["Ga", 0.8333, 0.6667, 0.2178], ["Ga", 0.8333, 0.1667, 0.2178], ["N", 0.1667, 0.6667, 0.2312], ["N", 0.3333, 1.0, 0.2312], ["N", 0.1667, 0.1667, 0.2312], ["N", 0.3333, 0.5, 0.2312], ["N", 0.5, 0.8333, 0.2312], ["N", 0.5, 0.3333, 0.2312], ["N", 0.6667, 0.6667, 0.2312], ["N", 0.8333, 1.0, 0.2312], ["N", 0.6667, 0.1667, 0.2312], ["N", 0.8333, 0.5, 0.2312], ["N", 0.0, 0.8333, 0.2312], ["N", 1.0, 0.3333, 0.2312], ["H", 0.3333, 1.0, 0.2526], ["H", 0.1667, 0.1667, 0.2526], ["H", 0.3333, 0.5, 0.2526], ["H", 0.5, 0.8333, 0.2526], ["H", 0.6667, 0.6667, 0.2526], ["H", 0.6667, 0.1667, 0.2526], ["H", 0.8333, 0.5, 0.2526], ["H", 0.0, 0.8333, 0.2526], ["H", 1.0, 0.3333, 0.2526], ["O", 0.7863, 0.3861, 0.7964], ["O", 0.5496, 0.1709, 0.8147], ["N", 0.1788, 0.8366, 0.6285], ["Mg", 0.9872, 0.4393, 0.804], ["Mg", 0.437, 0.5929, 0.6556], ["O", 0.5402, 0.0345, 0.8628], ["Si", 0.2063, 0.0317, 0.6888], ["O", 0.0724, 0.286, 0.7209], ["O", 0.9936, 0.3215, 0.7721], ["Si", 0.1467, 0.3495, 0.8434], ["O", 0.1426, 0.3095, 0.6244], ["O", 0.8271, 0.6714, 0.626], ["O", 0.6642, 0.1328, 0.7682], ["O", 0.712, 0.6263, 0.8142], ["O", 0.7825, 0.4556, 0.9081], ["O", 0.7122, 0.8366, 0.6829], ["O", 0.082, 0.7073, 0.9118], ["Mg", 0.6647, 0.9519, 0.7596], ["Mg", 0.1567, 0.097, 0.9351], ["Si", 0.3499, 0.5205, 0.9507], ["Mg", 0.706, 0.9898, 0.8639], ["Si", 0.9977, 0.2889, 0.6895], ["O", 0.4283, 0.7413, 0.6774], ["O", 0.0429, 0.3435, 0.8681], ["O", 0.3725, 0.3651, 0.7993], ["O", 0.9606, 0.5169, 0.8391], ["Mg", 0.8797, 0.9782, 0.7072], ["N", 0.486, 0.6429, 0.8112], ["Si", 0.6387, 0.1775, 0.8431], ["Mg", 0.1475, 0.0956, 0.8739], ["Mg", 0.2689, 0.3699, 0.6999], ["Mg", 0.9096, 0.4162, 0.8744], ["O", 0.8941, 0.0597, 0.8791], ["Si", 0.9779, 0.2, 0.7503], ["N", 0.1405, 0.4144, 0.6736], ["Si", 0.9891, 0.215, 0.8937], ["Si", 0.2056, 0.8538, 0.8981], ["Si", 0.3651, 0.4791, 0.8224], ["Si", 0.5014, 0.0767, 0.6856], ["Si", 0.3195, 0.9961, 0.6366], ["Si", 0.5156, 0.0146, 0.8972], ["O", 0.5095, 0.3666, 0.904], ["Si", 0.6677, 0.7526, 0.8175], ["Mg", 0.7904, 0.5075, 0.8283], ["Si", 0.6311, 0.3348, 0.8938], ["Mg", 0.4985, 0.3491, 0.6827], ["O", 0.1051, 0.8302, 0.8136], ["Mg", 0.2829, 0.7512, 0.6544], ["O", 0.9929, 0.4458, 0.6285], ["O", 0.8406, 0.8022, 0.9152], ["O", 0.3706, 0.5381, 0.9178], ["N", 0.3654, 0.8932, 0.9116], ["Mg", 0.8901, 0.6501, 0.9224], ["O", 0.2943, 0.024, 0.7796], ["O", 0.509, 0.0775, 0.7193], ["Mg", 0.4857, 0.8189, 0.9369], ["Mg", 0.1692, 0.6763, 0.9461], ["O", 0.8871, 0.8325, 0.7285], ["O", 0.828, 0.0981, 0.7336], ["O", 0.9809, 0.981, 0.9592], ["Mg", 0.562, 0.5291, 0.7846], ["Si", 0.573, 0.8529, 0.6926], ["O", 0.6162, 0.5399, 0.7454], ["O", 0.0632, 0.1969, 0.828], ["O", 0.3015, 0.1284, 0.6255], ["O", 0.5781, 0.8457, 0.726], ["O", 0.857, 0.2045, 0.9652], ["O", 0.5456, 0.2974, 0.7718], ["N", 0.3417, 0.6624, 0.9614], ["Mg", 0.8803, 0.0825, 0.8085], ["Mg", 0.6549, 0.6401, 0.7048], ["O", 0.0055, 0.4969, 0.9593], ["O", 0.6451, 0.8807, 0.6273], ["O", 0.2105, 0.8337, 0.8642], ["O", 0.014, 0.8977, 0.8591], ["O", 0.944, 0.13, 0.6766], ["Mg", 0.3181, 0.6731, 0.8037], ["O", 0.7041, 0.8562, 0.9581], ["O", 0.0076, 0.6855, 0.7111], ["Mg", 0.7403, 0.075, 0.9376], ["N", 0.4675, 0.9949, 0.6248], ["O", 0.8679, 0.3219, 0.6915], ["N", 0.7154, 0.5286, 0.6761], ["O", 0.575, 0.1758, 0.9092], ["N", 0.7453, 0.8822, 0.7927], ["Si", 0.6109, 0.0037, 0.6386], ["O", 0.0432, 0.8063, 0.7632], ["Mg", 0.3648, 0.1726, 0.8085], ["O", 0.1964, 0.8482, 0.963], ["O", 0.3368, 0.1653, 0.9588], ["Si", 0.1464, 0.9053, 0.8435], ["Mg", 0.3621, 0.0926, 0.7413], ["Si", 0.6961, 0.5318, 0.6416], ["Mg", 0.1546, 0.2806, 0.7907], ["Mg", 0.365, 0.0053, 0.9472], ["O", 0.0566, 0.957, 0.6724], ["O", 0.8387, 0.6991, 0.9612], ["N", 0.6799, 0.3266, 0.8604], ["N", 0.33, 0.9938, 0.6729], ["O", 0.9716, 0.9867, 0.6254], ["N", 0.1792, 0.9778, 0.7217], ["N", 0.3137, 0.3945, 0.8535], ["O", 0.2635, 0.2008, 0.6812], ["Si", 0.1388, 0.4464, 0.6391], ["Mg", 0.7169, 0.1979, 0.7262], ["O", 0.7618, 0.1454, 0.6288], ["N", 0.0255, 0.1051, 0.7695], ["N", 0.6044, 0.0059, 0.6748], ["Si", 0.587, 0.3824, 0.7406], ["O", 0.6939, 0.3944, 0.6258], ["Si", 0.6511, 0.2466, 0.7863], ["Mg", 0.8503, 0.8641, 0.8768], ["Si", 0.8381, 0.8375, 0.9481], ["O", 0.4572, 0.5043, 0.6892], ["O", 0.1904, 0.9905, 0.9058], ["N", 0.8925, 0.2652, 0.9124], ["O", 0.7001, 0.82, 0.8495], ["Mg", 0.9135, 0.8934, 0.7699], ["Mg", 0.825, 0.9711, 0.6504], ["Mg", 0.7695, 0.3087, 0.6527], ["O", 0.6242, 0.9586, 0.9059], ["O", 0.2068, 0.3734, 0.9626], ["Mg", 0.5033, 0.3473, 0.9461], ["O", 0.7592, 0.1408, 0.8339], ["O", 0.5472, 0.5259, 0.6295], ["O", 0.5807, 0.2311, 0.6722], ["O", 0.6634, 0.3478, 0.9621], ["Mg", 0.9994, 0.8282, 0.6416], ["O", 0.7241, 0.3794, 0.7306], ["Mg", 0.8553, 0.5062, 0.702], ["Mg", 0.1277, 0.149, 0.6477], ["Si", 0.1835, 0.8576, 0.7833], ["O", 0.2524, 0.7618, 0.7808], ["Mg", 0.3429, 0.3898, 0.894], ["O", 0.536, 0.9977, 0.9603], ["Mg", 0.8175, 0.3566, 0.9413], ["Si", 0.0335, 0.821, 0.7279], ["N", 0.1985, 0.4671, 0.8151], ["N", 0.2846, 0.5991, 0.6294], ["Mg", 0.0327, 0.3276, 0.945], ["N", 0.1384, 0.2221, 0.9056], ["O", 0.4781, 0.4972, 0.9634], ["O", 0.4445, 0.2885, 0.7236], ["O", 0.2566, 0.0733, 0.8415]]}, "structure_after_r2scan": {"lattice_angstrom": [[9.567, 5.524, 0.0], [-9.567, 5.524, 0.0], [0.0, 0.0, 47.7]], "sites_fractional": [["Ga", 0.9967, 0.4923, 0.5898], ["Ga", 0.1665, 0.8257, 0.5885], ["Ga", 0.9929, 0.9964, 0.5868], ["Ga", 0.1634, 0.3259, 0.5854], ["Ga", 0.3225, 0.6524, 0.5916], ["Ga", 0.3283, 0.1603, 0.5863], ["Ga", 0.5025, 0.5009, 0.5899], ["Ga", 0.6604, 0.836, 0.5882], ["Ga", 0.4909, 0.9954, 0.5849], ["Ga", 0.6659, 0.3363, 0.5879], ["Ga", 0.833, 0.6667, 0.5863], ["Ga", 0.825, 0.1654, 0.5889], ["N", 0.1615, 0.657, 0.5751], ["N", 0.3265, 0.9952, 0.5725], ["N", 0.1624, 0.1601, 0.5736], ["N", 0.3347, 0.4945, 0.5751], ["N", 0.4892, 0.8232, 0.575], ["N", 0.4969, 0.3322, 0.5756], ["N", 0.6652, 0.6699, 0.5753], ["N", 0.8268, 0.0007, 0.5746], ["N", 0.662, 0.1679, 0.5743], ["N", 0.8354, 0.4999, 0.5745], ["N", 1.0, 0.8316, 0.5746], ["N", 0.9937, 0.3266, 0.5746], ["Ga", 0.1663, 0.6651, 0.5344], ["Ga", 0.3319, 0.999, 0.5327], ["Ga", 0.1662, 0.1657, 0.5331], ["Ga", 0.3346, 0.5006, 0.5342], ["Ga", 0.4978, 0.8306, 0.5341], ["Ga", 0.4998, 0.3338, 0.5341], ["Ga", 0.6661, 0.6673, 0.534], ["Ga", 0.8323, 0.0005, 0.5338], ["Ga", 0.6667, 0.1675, 0.5336], ["Ga", 0.8348, 0.5001, 0.5338], ["Ga", 0.0009, 0.8333, 0.5338], ["Ga", 0.9984, 0.3327, 0.5338], ["N", 0.0, 0.5, 0.5203], ["N", 0.1667, 0.8333, 0.5203], ["N", 0.0, 0.0, 0.5203], ["N", 0.1667, 0.3333, 0.5203], ["N", 0.3333, 0.6667, 0.5203], ["N", 0.3333, 0.1667, 0.5203], ["N", 0.5, 0.5, 0.5203], ["N", 0.6667, 0.8333, 0.5203], ["N", 0.5, 0.0, 0.5203], ["N", 0.6667, 0.3333, 0.5203], ["N", 0.8333, 0.6667, 0.5203], ["N", 0.8333, 0.1667, 0.5203], ["Ga", 0.0, 0.5, 0.4793], ["Ga", 0.1667, 0.8333, 0.4793], ["Ga", 0.0, 0.0, 0.4793], ["Ga", 0.1667, 0.3333, 0.4793], ["Ga", 0.3333, 0.6667, 0.4793], ["Ga", 0.3333, 0.1667, 0.4793], ["Ga", 0.5, 0.5, 0.4793], ["Ga", 0.6667, 0.8333, 0.4793], ["Ga", 0.5, 0.0, 0.4793], ["Ga", 0.6667, 0.3333, 0.4793], ["Ga", 0.8333, 0.6667, 0.4793], ["Ga", 0.8333, 0.1667, 0.4793], ["N", 0.1667, 0.6667, 0.4659], ["N", 0.3333, 1.0, 0.4659], ["N", 0.1667, 0.1667, 0.4659], ["N", 0.3333, 0.5, 0.4659], ["N", 0.5, 0.8333, 0.4659], ["N", 0.5, 0.3333, 0.4659], ["N", 0.6667, 0.6667, 0.4659], ["N", 0.8333, 1.0, 0.4659], ["N", 0.6667, 0.1667, 0.4659], ["N", 0.8333, 0.5, 0.4659], ["N", 0.0, 0.8333, 0.4659], ["N", 1.0, 0.3333, 0.4659], ["Ga", 0.1667, 0.6667, 0.4249], ["Ga", 0.3333, 1.0, 0.4249], ["Ga", 0.1667, 0.1667, 0.4249], ["Ga", 0.3333, 0.5, 0.4249], ["Ga", 0.5, 0.8333, 0.4249], ["Ga", 0.5, 0.3333, 0.4249], ["Ga", 0.6667, 0.6667, 0.4249], ["Ga", 0.8333, 1.0, 0.4249], ["Ga", 0.6667, 0.1667, 0.4249], ["Ga", 0.8333, 0.5, 0.4249], ["Ga", 0.0, 0.8333, 0.4249], ["Ga", 1.0, 0.3333, 0.4249], ["N", 0.0, 0.5, 0.4114], ["N", 0.1667, 0.8333, 0.4114], ["N", 0.0, 0.0, 0.4114], ["N", 0.1667, 0.3333, 0.4114], ["N", 0.3333, 0.6667, 0.4114], ["N", 0.3333, 0.1667, 0.4114], ["N", 0.5, 0.5, 0.4114], ["N", 0.6667, 0.8333, 0.4114], ["N", 0.5, 0.0, 0.4114], ["N", 0.6667, 0.3333, 0.4114], ["N", 0.8333, 0.6667, 0.4114], ["N", 0.8333, 0.1667, 0.4114], ["Ga", 0.0, 0.5, 0.3704], ["Ga", 0.1667, 0.8333, 0.3704], ["Ga", 0.0, 0.0, 0.3704], ["Ga", 0.1667, 0.3333, 0.3704], ["Ga", 0.3333, 0.6667, 0.3704], ["Ga", 0.3333, 0.1667, 0.3704], ["Ga", 0.5, 0.5, 0.3704], ["Ga", 0.6667, 0.8333, 0.3704], ["Ga", 0.5, 0.0, 0.3704], ["Ga", 0.6667, 0.3333, 0.3704], ["Ga", 0.8333, 0.6667, 0.3704], ["Ga", 0.8333, 0.1667, 0.3704], ["N", 0.1667, 0.6667, 0.357], ["N", 0.3333, 1.0, 0.357], ["N", 0.1667, 0.1667, 0.357], ["N", 0.3333, 0.5, 0.357], ["N", 0.5, 0.8333, 0.357], ["N", 0.5, 0.3333, 0.357], ["N", 0.6667, 0.6667, 0.357], ["N", 0.8333, 1.0, 0.357], ["N", 0.6667, 0.1667, 0.357], ["N", 0.8333, 0.5, 0.357], ["N", 0.0, 0.8333, 0.357], ["N", 1.0, 0.3333, 0.357], ["H", 0.3333, 1.0, 0.3356], ["H", 0.1667, 0.1667, 0.3356], ["H", 0.3333, 0.5, 0.3356], ["H", 0.5, 0.8333, 0.3356], ["H", 0.6667, 0.6667, 0.3356], ["H", 0.6667, 0.1667, 0.3356], ["H", 0.8333, 0.5, 0.3356], ["H", 0.0, 0.8333, 0.3356], ["H", 1.0, 0.3333, 0.3356], ["Ga", 0.0037, 0.5017, 0.9994], ["Ga", 0.1724, 0.8367, 0.0005], ["Ga", 0.0006, 0.0011, 0.9999], ["Ga", 0.175, 0.341, 0.0023], ["Ga", 0.3367, 0.6717, 0.0005], ["Ga", 0.3346, 0.1671, 0.9987], ["Ga", 0.5015, 0.5034, 0.0023], ["Ga", 0.67, 0.8371, 0.9996], ["Ga", 0.5098, 0.004, 0.9984], ["Ga", 0.6675, 0.3349, 0.0002], ["Ga", 0.8377, 0.6695, 0.0004], ["Ga", 0.8373, 0.1724, 0.0025], ["N", 0.1678, 0.6676, 0.014], ["N", 0.3418, 0.0055, 0.0129], ["N", 0.1678, 0.1675, 0.0124], ["N", 0.3381, 0.5056, 0.0155], ["N", 0.5063, 0.8375, 0.0134], ["N", 0.4993, 0.3342, 0.0135], ["N", 0.6708, 0.6708, 0.0131], ["N", 0.8358, 0.0018, 0.0136], ["N", 0.6688, 0.1703, 0.0142], ["N", 0.8371, 0.5034, 0.0129], ["N", 0.0038, 0.8371, 0.0134], ["N", 0.0074, 0.3391, 0.0145], ["Ga", 0.1665, 0.6664, 0.0544], ["Ga", 0.3353, 0.0011, 0.0538], ["Ga", 0.167, 0.1664, 0.0541], ["Ga", 0.3338, 0.5012, 0.0554], ["Ga", 0.5009, 0.8343, 0.0542], ["Ga", 0.4996, 0.3327, 0.0543], ["Ga", 0.6674, 0.6677, 0.0544], ["Ga", 0.8335, 0.9998, 0.0545], ["Ga", 0.6658, 0.1666, 0.0545], ["Ga", 0.8342, 0.5004, 0.0541], ["Ga", 0.0008, 0.8338, 0.0543], ["Ga", 0.0012, 0.3349, 0.0549], ["N", 0.0, 0.5, 0.0679], ["N", 0.1667, 0.8333, 0.0679], ["N", 0.0, 0.0, 0.0679], ["N", 0.1667, 0.3333, 0.0679], ["N", 0.3333, 0.6667, 0.0679], ["N", 0.3333, 0.1667, 0.0679], ["N", 0.5, 0.5, 0.0679], ["N", 0.6667, 0.8333, 0.0679], ["N", 0.5, 0.0, 0.0679], ["N", 0.6667, 0.3333, 0.0679], ["N", 0.8333, 0.6667, 0.0679], ["N", 0.8333, 0.1667, 0.0679], ["Ga", 0.0, 0.5, 0.1089], ["Ga", 0.1667, 0.8333, 0.1089], ["Ga", 0.0, 0.0, 0.1089], ["Ga", 0.1667, 0.3333, 0.1089], ["Ga", 0.3333, 0.6667, 0.1089], ["Ga", 0.3333, 0.1667, 0.1089], ["Ga", 0.5, 0.5, 0.1089], ["Ga", 0.6667, 0.8333, 0.1089], ["Ga", 0.5, 0.0, 0.1089], ["Ga", 0.6667, 0.3333, 0.1089], ["Ga", 0.8333, 0.6667, 0.1089], ["Ga", 0.8333, 0.1667, 0.1089], ["N", 0.1667, 0.6667, 0.1223], ["N", 0.3333, 1.0, 0.1223], ["N", 0.1667, 0.1667, 0.1223], ["N", 0.3333, 0.5, 0.1223], ["N", 0.5, 0.8333, 0.1223], ["N", 0.5, 0.3333, 0.1223], ["N", 0.6667, 0.6667, 0.1223], ["N", 0.8333, 1.0, 0.1223], ["N", 0.6667, 0.1667, 0.1223], ["N", 0.8333, 0.5, 0.1223], ["N", 0.0, 0.8333, 0.1223], ["N", 1.0, 0.3333, 0.1223], ["Ga", 0.1667, 0.6667, 0.1633], ["Ga", 0.3333, 1.0, 0.1633], ["Ga", 0.1667, 0.1667, 0.1633], ["Ga", 0.3333, 0.5, 0.1633], ["Ga", 0.5, 0.8333, 0.1633], ["Ga", 0.5, 0.3333, 0.1633], ["Ga", 0.6667, 0.6667, 0.1633], ["Ga", 0.8333, 1.0, 0.1633], ["Ga", 0.6667, 0.1667, 0.1633], ["Ga", 0.8333, 0.5, 0.1633], ["Ga", 0.0, 0.8333, 0.1633], ["Ga", 1.0, 0.3333, 0.1633], ["N", 0.0, 0.5, 0.1768], ["N", 0.1667, 0.8333, 0.1768], ["N", 0.0, 0.0, 0.1768], ["N", 0.1667, 0.3333, 0.1768], ["N", 0.3333, 0.6667, 0.1768], ["N", 0.3333, 0.1667, 0.1768], ["N", 0.5, 0.5, 0.1768], ["N", 0.6667, 0.8333, 0.1768], ["N", 0.5, 0.0, 0.1768], ["N", 0.6667, 0.3333, 0.1768], ["N", 0.8333, 0.6667, 0.1768], ["N", 0.8333, 0.1667, 0.1768], ["Ga", 0.0, 0.5, 0.2178], ["Ga", 0.1667, 0.8333, 0.2178], ["Ga", 0.0, 0.0, 0.2178], ["Ga", 0.1667, 0.3333, 0.2178], ["Ga", 0.3333, 0.6667, 0.2178], ["Ga", 0.3333, 0.1667, 0.2178], ["Ga", 0.5, 0.5, 0.2178], ["Ga", 0.6667, 0.8333, 0.2178], ["Ga", 0.5, 0.0, 0.2178], ["Ga", 0.6667, 0.3333, 0.2178], ["Ga", 0.8333, 0.6667, 0.2178], ["Ga", 0.8333, 0.1667, 0.2178], ["N", 0.1667, 0.6667, 0.2312], ["N", 0.3333, 1.0, 0.2312], ["N", 0.1667, 0.1667, 0.2312], ["N", 0.3333, 0.5, 0.2312], ["N", 0.5, 0.8333, 0.2312], ["N", 0.5, 0.3333, 0.2312], ["N", 0.6667, 0.6667, 0.2312], ["N", 0.8333, 1.0, 0.2312], ["N", 0.6667, 0.1667, 0.2312], ["N", 0.8333, 0.5, 0.2312], ["N", 0.0, 0.8333, 0.2312], ["N", 1.0, 0.3333, 0.2312], ["H", 0.3333, 1.0, 0.2526], ["H", 0.1667, 0.1667, 0.2526], ["H", 0.3333, 0.5, 0.2526], ["H", 0.5, 0.8333, 0.2526], ["H", 0.6667, 0.6667, 0.2526], ["H", 0.6667, 0.1667, 0.2526], ["H", 0.8333, 0.5, 0.2526], ["H", 0.0, 0.8333, 0.2526], ["H", 1.0, 0.3333, 0.2526], ["O", 0.7869, 0.3917, 0.7977], ["O", 0.5461, 0.1792, 0.8154], ["N", 0.1859, 0.8345, 0.6279], ["Mg", 0.9894, 0.4557, 0.8044], ["Mg", 0.4396, 0.5905, 0.6559], ["O", 0.5337, 0.0341, 0.8624], ["Si", 0.2136, 0.0302, 0.6882], ["O", 0.0754, 0.2855, 0.7219], ["O", 0.0035, 0.3438, 0.7719], ["Si", 0.151, 0.3757, 0.8452], ["O", 0.1468, 0.3068, 0.6239], ["O", 0.8318, 0.6704, 0.6258], ["O", 0.6535, 0.1402, 0.7688], ["O", 0.7088, 0.6306, 0.8144], ["O", 0.777, 0.4565, 0.9088], ["O", 0.7032, 0.8195, 0.6816], ["O", 0.0775, 0.6956, 0.9109], ["Mg", 0.6648, 0.9634, 0.762], ["Mg", 0.1501, 0.0979, 0.9333], ["Si", 0.3457, 0.5162, 0.9509], ["Mg", 0.7004, 0.9907, 0.8634], ["Si", 0.9958, 0.2812, 0.6908], ["O", 0.4234, 0.7336, 0.6797], ["O", 0.0429, 0.3607, 0.8698], ["O", 0.371, 0.3786, 0.8001], ["O", 0.9589, 0.5292, 0.8401], ["Mg", 0.837, 0.9703, 0.7118], ["N", 0.4875, 0.6562, 0.8109], ["Si", 0.6348, 0.1802, 0.8435], ["Mg", 0.1201, 0.1213, 0.8634], ["Mg", 0.2696, 0.3611, 0.7001], ["Mg", 0.9076, 0.429, 0.8754], ["O", 0.8932, 0.0698, 0.8765], ["Si", 0.9837, 0.2132, 0.7523], ["N", 0.1379, 0.4004, 0.6734], ["Si", 0.9836, 0.2211, 0.8934], ["Si", 0.2021, 0.8474, 0.8989], ["Si", 0.3672, 0.4949, 0.823], ["Si", 0.5082, 0.0741, 0.6851], ["Si", 0.3268, 0.9936, 0.6363], ["Si", 0.5099, 0.0089, 0.8968], ["O", 0.5034, 0.3603, 0.9046], ["Si", 0.6684, 0.7596, 0.8178], ["Mg", 0.7865, 0.5136, 0.829], ["Si", 0.6266, 0.3315, 0.8944], ["Mg", 0.5014, 0.3429, 0.6826], ["O", 0.1185, 0.8441, 0.8139], ["Mg", 0.2846, 0.749, 0.6553], ["O", 0.9972, 0.4449, 0.6285], ["O", 0.8414, 0.8068, 0.9154], ["O", 0.3606, 0.5293, 0.918], ["N", 0.3627, 0.881, 0.9108], ["Mg", 0.8896, 0.6531, 0.9227], ["O", 0.3011, 0.0397, 0.7792], ["O", 0.5154, 0.0766, 0.7187], ["Mg", 0.4835, 0.8179, 0.9371], ["Mg", 0.1681, 0.6698, 0.9458], ["O", 0.8965, 0.8536, 0.7299], ["O", 0.8297, 0.1131, 0.7372], ["O", 0.9785, 0.9821, 0.9595], ["Mg", 0.5619, 0.5368, 0.7843], ["Si", 0.5732, 0.8485, 0.6919], ["O", 0.614, 0.5473, 0.7444], ["O", 0.0697, 0.2163, 0.831], ["O", 0.3067, 0.1251, 0.625], ["O", 0.6084, 0.8669, 0.7249], ["O", 0.8518, 0.201, 0.9654], ["O", 0.551, 0.3185, 0.7737], ["N", 0.3407, 0.6594, 0.9616], ["Mg", 0.8851, 0.0904, 0.8104], ["Mg", 0.6525, 0.6316, 0.703], ["O", 0.0041, 0.4948, 0.9599], ["O", 0.6563, 0.8842, 0.627], ["O", 0.2078, 0.8436, 0.8647], ["O", 0.013, 0.912, 0.8573], ["O", 0.9294, 0.1174, 0.6801], ["Mg", 0.3217, 0.69, 0.8044], ["O", 0.6996, 0.8506, 0.9588], ["O", 0.0018, 0.6933, 0.7121], ["Mg", 0.7267, 0.0848, 0.9371], ["N", 0.4757, 0.996, 0.6243], ["O", 0.8719, 0.3239, 0.6926], ["N", 0.7188, 0.5237, 0.6756], ["O", 0.5698, 0.1702, 0.9093], ["N", 0.7487, 0.8913, 0.7937], ["Si", 0.6202, 0.0061, 0.638], ["O", 0.0495, 0.8196, 0.7638], ["Mg", 0.3651, 0.187, 0.808], ["O", 0.1934, 0.8379, 0.9633], ["O", 0.3306, 0.1635, 0.9591], ["Si", 0.1503, 0.9192, 0.8439], ["Mg", 0.3699, 0.0941, 0.7407], ["Si", 0.6998, 0.5304, 0.6413], ["Mg", 0.1568, 0.3006, 0.7924], ["Mg", 0.3474, 0.9991, 0.9449], ["O", 0.0703, 0.9588, 0.6702], ["O", 0.8386, 0.7004, 0.9614], ["N", 0.6774, 0.3282, 0.8612], ["N", 0.3369, 0.9897, 0.6724], ["O", 0.9767, 0.9861, 0.6249], ["N", 0.1876, 0.9807, 0.7212], ["N", 0.3165, 0.4155, 0.8545], ["O", 0.2744, 0.1998, 0.6803], ["Si", 0.141, 0.4413, 0.6395], ["Mg", 0.7196, 0.2073, 0.7275], ["O", 0.7673, 0.1506, 0.6283], ["N", 0.0265, 0.1202, 0.7734], ["N", 0.6071, 0.9997, 0.6739], ["Si", 0.5893, 0.3906, 0.7414], ["O", 0.6975, 0.3935, 0.6254], ["Si", 0.6488, 0.2564, 0.7875], ["Mg", 0.8516, 0.872, 0.8773], ["Si", 0.8361, 0.8386, 0.9484], ["O", 0.4573, 0.4972, 0.6886], ["O", 0.1913, 0.9773, 0.9115], ["N", 0.8849, 0.2651, 0.9128], ["O", 0.6982, 0.821, 0.8503], ["Mg", 0.9216, 0.9085, 0.7713], ["Mg", 0.8341, 0.9612, 0.6523], ["Mg", 0.778, 0.3137, 0.6531], ["O", 0.6237, 0.9594, 0.9053], ["O", 0.2019, 0.3696, 0.963], ["Mg", 0.4987, 0.3426, 0.9464], ["O", 0.7539, 0.1431, 0.8338], ["O", 0.5521, 0.527, 0.6292], ["O", 0.5874, 0.2284, 0.6717], ["O", 0.6605, 0.3458, 0.9624], ["Mg", 0.0069, 0.8258, 0.6408], ["O", 0.7269, 0.3878, 0.7317], ["Mg", 0.8593, 0.5101, 0.7029], ["Mg", 0.1425, 0.1463, 0.6462], ["Si", 0.1922, 0.8733, 0.7832], ["O", 0.2667, 0.7823, 0.7797], ["Mg", 0.3389, 0.3839, 0.8942], ["O", 0.5286, 0.9973, 0.9597], ["Mg", 0.8184, 0.3637, 0.9417], ["Si", 0.0362, 0.8328, 0.7285], ["N", 0.1999, 0.4856, 0.8163], ["N", 0.2877, 0.5963, 0.63], ["Mg", 0.0271, 0.3235, 0.9453], ["N", 0.1313, 0.2203, 0.9035], ["O", 0.4739, 0.4928, 0.9635], ["O", 0.4503, 0.2896, 0.724], ["O", 0.2568, 0.0876, 0.8411]]}, "definitions": "The barrier for holes is the channel's valence edge less the insulator's, and that for electrons is the insulator's conduction edge less the channel's. By our own rule, the glass's valence edge passes over one filled level for every 20 anions, which in oxides usually puts it 0.2 to 0.7 eV under the highest, and with nitrogen can put it further. Its conduction edge passes over up to as many empty levels that are spread over fewer than ten atoms.", "run_times": ["r²SCAN and HSE06 on the channel's crystal (4 atoms): 11 s on 16 vCPUs (Intel Xeon).", "melt, quench and vibrations of the glass with PET-MAD, 6 runs (125 atoms): 2,626 to 3,524 s each on 4 vCPUs (AMD EPYC).", "r²SCAN relaxation of the glass in the DFT code, 6 runs (125 atoms): 134 to 455 s each on 16 vCPUs (AMD EPYC, Intel Xeon).", "levels of the glass in the DFT code, once with HSE06 and twice with dielectric-dependent PBE0, 6 runs (125 atoms): 234 to 472 s each on 16 vCPUs (AMD EPYC, Intel Xeon).", "melt and quench of the insulator on the channel with PET-MAD, 10 runs (312 atoms): 884 to 1,759 s each on 16 vCPUs (AMD EPYC, Intel Xeon).", "r²SCAN relaxation of the stack in the DFT code, 10 runs (402 atoms): 502 to 1,183 s each on 16 vCPUs (AMD EPYC, Intel Xeon)."]}